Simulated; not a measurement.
{"formula": "Ba2MnAlTe5", "space_group": "Cmc2_1", "property": "Bader charges", "method": {"name": "r²SCAN+rVV10, with Bader's analysis of the density", "program": "our DFT code", "known_error": "In our tests on over 100 crystals, our DFT code's and VASP's mean charges of an element differed by 0.01 e in the median, and by about 0.3 e at most, in perchlorates, where our DFT code's match a calculation with all the electrons."}, "notes": ["Sites are numbered by element in the order of the structure's list, and are given only where an element's atoms differ by 0.05 e or more.", "A Bader charge is not an oxidation state: in a salt it's usually smaller, and in an alloy it also counts how the atoms share the space.", "Our own script averages the atoms' charges, and gives any maximum of the density on a bond between two like atoms of a non-metal or metalloid to those atoms.", "Electrons between the atoms, as in an electride, count as an atom's unless the density has a maximum there.", "The values leave out spin–orbit coupling.", "The remaining notes are on the crystal's structure and ground state.", "r²SCAN+rVV10 can give a metal moments that are too large, or that the real one lacks, and can choose the wrong order."], "caution": "The crystal's structure or ground state is in some doubt; see the notes after the results.", "values": {"mean_charges_e": {"Ba": 1.39, "Mn": 0.98, "Al": 1.98, "Te": -1.15}, "charges_of_unlike_sites_e": {"Te1": -1.33, "Te2": -0.91, "Te3": -1.01, "Te4": -1.16, "Te5": -1.33}, "mean_basin_volumes_Å3": {"Ba": 28.5, "Mn": 14.9, "Al": 8.5, "Te": 45.4}}, "structure": {"cell": {"a": 4.339, "b": 21.03, "c": 13.47}, "sites": [["Ba", "4a", 0, 0.1185, 0], ["Ba", "4a", 0, 0.1177, 0.3791], ["Mn", "4a", 0, 0.2242, 0.6539], ["Al", "4a", 0, 0.4334, 0.2294], ["Te", "4a", 0, 0.0416, 0.6233], ["Te", "4a", 0, 0.2846, 0.0212], ["Te", "4a", 0, 0.3099, 0.2813], ["Te", "4a", 0, 0.3518, 0.6885], ["Te", "4a", 0, 0.4903, 0.3981]], "relaxed_in": "r²SCAN+rVV10", "starting_structure": "a calculated one from the Alexandria database"}, "ground_state": {"method": "r²SCAN+rVV10", "program": "our DFT code", "energy_above_hull_meV_per_atom": 74, "magnetic_order": "ferromagnetic", "kind_of_order_is_decided_in_this_method": false}, "notes_on_the_results": {"notes": ["The remaining notes are on the crystal's structure and ground state.", "The crystal's relaxation moved far from the starting structure.", "The magnetic order is undecided, since the lowest states are too close to rank with confidence."]}, "run_times": {"this_property": ["Our DFT code, r²SCAN+rVV10 single point with Bader charges (18 atoms, 160 k-points, spin-polarised): 2.8 min on 16 vCPUs (AMD EPYC)."]}}